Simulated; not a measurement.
{"formula": "KLiHfCl6", "space_group": "P-31c", "property": "relaxed structure and formation energy", "method": {"name": "r²SCAN+rVV10", "program": "dft"}, "notes": ["A learned potential took the relaxation's first steps, and DFT finished it. No distortion of lower symmetry was looked for, except any that an order of spins or orbitals brings, so the crystal may be unstable against one.", "The values with spin–orbit coupling rest on a further run, with no atom moved. All the others leave it out.", "The hull is built from a list of measured and predicted phases of these elements, in the same method. Most of those were relaxed by a learned potential and then loosely by DFT, which in a few left the potential's cell as it was.", "In our tests the cohesive energies of 22 transition metals missed by 0.4 eV per atom on average, and a compound carries its elements' errors in proportion.", "The formation energy is relative to bcc K, bcc Li, hcp Hf and Cl₂ molecules.", "Our list of phases has no other structure of this formula, so none was compared.", "The gap of a halide in r²SCAN+rVV10 is typically 25 to 35% too narrow, by our tests."], "structure": {"cell": {"a": 6.496, "c": 13.368}, "sites": [["K", "2b", 0, 0, 0], ["Li", "2c", "1/3", "2/3", 0.25], ["Hf", "2d", "2/3", "1/3", 0.25], ["Cl", "12i", 0.0109, 0.3745, 0.6439]], "relaxed_in": "r²SCAN+rVV10", "before_relaxation": {"source": "a calculated one from the Alexandria database", "space_group": "P-31c", "cell": {"a": 6.634, "c": 13.853}, "sites": [["K", "2b", 0, 0, 0], ["Li", "2c", "1/3", "2/3", 0.25], ["Hf", "2d", "2/3", "1/3", 0.25], ["Cl", "12i", 0.0156, 0.3798, 0.6472]]}}, "values": {"formation_energy_eV_per_atom": -2.234, "energy_above_hull_meV_per_atom": 18, "cohesive_energy_eV_per_atom": 4.13, "band_gap_eV": 4.81, "gap_is_direct": false, "least_direct_gap_eV": 4.83, "density_g_per_cm3": 2.97, "volume_Å3_per_atom": 27.14, "magnetic_order": "none", "formation_energy_with_spin_orbit_eV_per_atom": -2.233, "band_gap_with_spin_orbit_eV": 4.72, "least_direct_gap_with_spin_orbit_eV": 4.73, "dimensions_of_bonding": 3, "is_polar": false, "nearest_neighbours_Å": {"Hf–Cl": 2.45, "Li–Cl": 2.55, "K–Cl": 3.07}, "neighbours": {"K": "6 Cl at 3.07 Å [KCl₆ octahedron, angles 85 to 95°]", "Li": "6 Cl at 2.55 Å [LiCl₆ octahedron, angles 81 to 96°]", "Hf": "6 Cl at 2.45 Å [HfCl₆ octahedron, angles 85 to 96°]", "Cl": "1 Hf at 2.45 Å, 1 Li at 2.55 Å and 1 K at 3.07 Å"}, "shortest_distances_of_other_pairs_Å": {"Li–Hf": 3.75}, "lowest_mixture_of_other_formulas": [{"formula": "K2HfCl6", "space_group": "P2_1/c", "share_of_atoms": 0.5, "formation_energy_eV_per_atom": -2.324, "structure_is_from": "Alexandria"}, {"formula": "Li2HfCl6", "space_group": "P-31c", "share_of_atoms": 0.5, "formation_energy_eV_per_atom": -2.18, "structure_is_by_analogy": true}], "energy_above_that_mixture_meV_per_atom": 18}, "notes_on_the_results": {"notes": ["Through its 6 Cl, Li shares edges with 3 Hf. Through its 6 Cl, Hf shares edges with 3 Li. That count leaves out K.", "The relaxed crystal is itself among the listed phases, one from Alexandria.", "No moments survive from a start with parallel spins.", "The band gap is indirect, from M to Γ. The least direct gap lies at Γ."], "on_the_method": {"known_error": "On compounds with a large volume per atom in our tests, it missed measured formation enthalpies by 0.06 eV per atom and volumes by 1.7% on average. Its competing phases and elements may have used any of our builds. Put on one zero, their energies agreed within 0.13 meV per atom in nine of ten, but about one magnetic run in fifty ended in another state."}}, "run_times": {"relaxation_and_ground_state": ["The learned potential PET-MAD, first guess at the structure, which DFT may not use (18 atoms): 9 s on 4 vCPUs (Intel Xeon).", "r²SCAN+rVV10 single point, 2 runs (18 atoms): 14 s (18 k-points) and 32 s (32 k-points, spin-polarised) on 4 vCPUs (Intel Xeon).", "r²SCAN+rVV10 single point (18 atoms, 108 k-points): 12 s on 16 vCPUs (Intel Xeon).", "r²SCAN+rVV10 relaxation (18 atoms, 32 k-points, 5 steps): 6 s on 16 vCPUs (AMD EPYC).", "r²SCAN+rVV10 single point with band energies, 2 runs (18 atoms, 32 k-points): 15 s (bands at 38 k-points) and 16 s (bands at 35 k-points) on 16 vCPUs (Intel Xeon).", "r²SCAN+rVV10+SOC single point with band energies (18 atoms, 18 k-points, bands at 7 k-points): 20 s on 16 vCPUs (Intel Xeon).", "Together these used 22 vCPU-minutes."]}}